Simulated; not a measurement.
{"formula": "NbFeSb", "space_group": "F-43m", "property": "relaxed structure and ground state", "method": {"name": "BEEF-vdW", "program": "VASP 6.6.1", "in_general": "The crystal is relaxed with density functional theory in VASP, a plane-wave PAW code, using BEEF-vdW, a nonlocal van der Waals functional that was trained on molecules, solids and surfaces, with spin. DFT starts from a learned potential's guess (PET-MAD or PET-OMat) where that lies near the starting structure, and from the starting structure too where the guess goes far. A few collinear magnetic orders are tried wherever a moment survives, and the relaxation keeps the starting symmetry unless such an order lowers it. All this is at 0 K, for perfectly ordered crystals, without zero-point energy, spin–orbit coupling or a Hubbard U. VASP gives the energies, forces and stresses, and our own optimiser moves the atoms and the cell, with the stress corrected for the finite cutoff."}, "values": {"volume_Å3_per_atom": 17.77, "density_g_per_cm3": 8.43, "formation_energy_eV_per_atom": -0.252, "band_gap_eV": 0.55, "least_direct_gap_eV": 1.16, "magnetic_order": "none"}, "structure": {"cell": {"a": 5.975}, "sites": [["Nb", "4a", 0, 0, 0], ["Fe", "4c", 0.25, 0.25, 0.25], ["Sb", "4b", 0.5, 0.5, 0.5]], "relaxed_in": "BEEF-vdW", "starting_structure": "a calculated one from the Materials Project", "before_relaxation": {"space_group": "F-43m", "cell": {"a": 5.941}, "sites": [["Nb", "4a", 0, 0, 0], ["Fe", "4c", 0.25, 0.25, 0.25], ["Sb", "4b", 0.5, 0.5, 0.5]]}}, "notes_on_the_results": {"notes": ["Relaxed NbFeSb: space group F-43m, 3 atoms in the primitive cell, 17.77 Å³ per atom, 8.43 g/cm³", "Neighbours: Nb has 4 Fe at 2.59 Å and 6 Sb at 2.99 Å. Fe has 4 Sb at 2.59 Å and 4 Nb at 2.59 Å. Sb has 4 Fe at 2.59 Å and 6 Nb at 2.99 Å.", "Formation energy: −0.252 eV per atom, from bcc Nb (space group Im-3m), ferromagnetic bcc Fe (space group Im-3m) and rhombohedral Sb (space group R-3m).", "Magnetism: no moments survive from a start with parallel spins.", "Band gap (BEEF-vdW): 0.55 eV, indirect, from L to X. The least direct gap is 1.16 eV, at X."]}, "run_times": {"this_calculation": ["VASP, BEEF-vdW single point, 3 runs (3 atoms): from 20 s (7×7×7 k-mesh) to 27 s (8×8×8 k-mesh) on 16 vCPUs (Intel Xeon), summing to 68 s.", "The learned potential PET-OMat, finite-difference Hessian to precondition DFT's relaxation (3 atoms): 9 s on 4 vCPUs (AMD EPYC).", "VASP, BEEF-vdW relaxation (3 atoms, 6×6×6 k-mesh, 3 steps): 48 s on 16 vCPUs (Intel Xeon).", "VASP, BEEF-vdW single point with band energies (3 atoms, 7×7×7 k-mesh, bands at 118 k-points): 34 s on 16 vCPUs (Intel Xeon).", "Together these used 41 vCPU-minutes."]}}